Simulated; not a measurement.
{"formula": "Cr2C", "space_group": "P-3m1", "property": "relaxed structure and formation energy", "method": {"name": "r²SCAN", "program": "dft", "known_error": "On magnetic metals in our tests, it missed measured formation enthalpies by 0.08 eV per atom and volumes by 2% on average. Its competing phases and elements may have used any of our builds. Put on one zero, their energies agreed within 0.13 meV per atom in nine of ten, but about one magnetic run in fifty ended in another state."}, "notes": ["A learned potential took the relaxation's first steps, and DFT finished it. No distortion of lower symmetry was looked for, except any that an order of spins or orbitals brings, so the crystal may be unstable against one.", "The hull is built from a list of measured and predicted phases of these elements, in the same method. Most of those were relaxed by a learned potential and then loosely by DFT, which in a few left the potential's cell as it was.", "In our tests the cohesive energies of 22 transition metals missed by 0.4 eV per atom on average, and a compound carries its elements' errors in proportion.", "The states at the Fermi level are averaged over about 0.1 eV.", "The relaxed crystal is itself among the listed phases, one from the Materials Project.", "r²SCAN puts the magnetic metals Cr, Fe and Co too low in energy beside many of their compounds, so one that has been made can seem unstable, most of all where that element is among its competing phases. In our tests, the formation energies of CoSb, Co₂P, Zr₂Co, HfCo₂, FeGe, FeSi and Cr₃Si lay about 0.1 to 0.2 eV per atom above measured ones, but those of Pt's alloys with Cr or Fe (CrPt₃, FePt, FePt₃ and Fe₃Pt) lay about as far below.", "r²SCAN can give a metal moments that are too large, or that the real one lacks, and can choose the wrong order."], "caution": "Some of these results are doubtful; see the notes after them.", "values": {"formation_energy_eV_per_atom": 0.078, "energy_above_hull_meV_per_atom": 82, "cohesive_energy_eV_per_atom": 4.78, "band_gap_eV": 0.0, "states_at_fermi_level_per_eV_per_atom": 0.71, "unenhanced_sommerfeld_coefficient_mJ_per_K2_per_mol_of_atoms": 1.68, "density_g_per_cm3": 6.35, "volume_Å3_per_atom": 10.11, "magnetic_order": "antiferromagnetic", "kind_of_order_is_decided_in_this_method": true, "net_moment_μB_per_formula_unit": 0.0, "dimensions_of_bonding": 3, "is_polar": false, "nearest_neighbours_Å": {"Cr–C": 1.97}, "neighbours": {"Cr": "3 C at 1.97 Å and 12 Cr (3 at 2.70, 3 at 2.74 and 6 at 2.84 Å)", "C": "6 Cr at 1.97 Å [CCr₆ octahedron]"}, "lowest_mixture_of_other_formulas": [{"formula": "Cr3C2", "space_group": "Pnma", "share_of_atoms": 0.833, "formation_energy_eV_per_atom": -0.004, "structure_is_from": "the Materials Project"}, {"formula": "Cr", "share_of_atoms": 0.167}], "energy_above_that_mixture_meV_per_atom": 82}, "structure": {"cell": {"a": 2.838, "c": 4.346}, "sites": [["Cr", "2d", "1/3", "2/3", 0.2531], ["C", "1a", 0, 0, 0]], "relaxed_in": "r²SCAN", "before_relaxation": {"source": "a calculated one from the Materials Project", "space_group": "P-3m1", "cell": {"a": 2.816, "c": 4.231}, "sites": [["Cr", "2d", "1/3", "2/3", 0.2533], ["C", "1a", 0, 0, 0]]}}, "notes_on_the_results": {"notes": ["Through its 3 C, Cr shares edges with 3 Cr, and corners with 9 Cr (Cr–C–Cr 92 to 180°).", "The formation energy is relative to antiferromagnetic bcc Cr and graphite.", "Another structure of this formula, one built by analogy with a form of V₂C, in space group Pbcn, lies 76 meV per atom below the crystal. That structure has a formation energy of 0.002 eV per atom and 10.6 Å³ per atom, and is listed with 12 atoms in its primitive cell. On its own mesh of k-points, that structure's gap is zero in r²SCAN.", "In its magnetic order, a distortion strains the crystal by up to 2.1% and shifts atoms by up to 0.02 Å, which is averaged out in the structure that is given."]}, "run_times": {"relaxation_and_ground_state": ["The learned potential PET-OMat, first guess at the structure, which DFT may not use (3 atoms): 8 s on 4 vCPUs (AMD EPYC).", "r²SCAN single point, 24 runs: from 5 s (3 atoms, 384 k-points, spin-polarised) to 16 s (3 atoms, 1,690 k-points, spin-polarised, light settings) on 4 vCPUs, summing to 3.9 min.", "r²SCAN single point, 8 runs (spin-polarised): from 5 s (6 atoms, 864 k-points, light settings) to 10 s (6 atoms, 1,344 k-points) on 16 vCPUs (AMD EPYC), summing to 57 s.", "r²SCAN relaxation, 3 runs (3 atoms, 1,521 k-points): from 8 s (6 steps) to 22 s (spin-polarised, 8 steps) on 4 vCPUs (Intel Xeon), summing to 43 s.", "r²SCAN relaxation, 3 runs: from 10 s (6 atoms, 660 k-points, spin-polarised, 9 steps) to 19 s (3 atoms, 7,605 k-points, spin-polarised, 6 steps) on 16 vCPUs (AMD EPYC), summing to 41 s.", "r²SCAN single point with band energies (6 atoms, 1,344 k-points, bands at 936 k-points, spin-polarised): 15 s on 16 vCPUs (AMD EPYC).", "Together these used 49 vCPU-minutes."]}}